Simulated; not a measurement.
{"formula": "C8H6N2O", "space_group": "P2_1/c", "property": "spin–orbit splittings at the band edges", "method": {"name": "r²SCAN with spin–orbit coupling", "program": "dft", "known_error": "In our tests on 11 semiconductors with no atom heavier than tellurium, r²SCAN's split-off energies were typically 5% under the measured ones (in Carrier and Wei, arXiv:cond-mat/0403409), while its gaps are usually too narrow, and its spin splittings have had only one test against measurement (Sakano et al., arXiv:1205.3005)."}, "notes": ["The bands, and so the gap, were made self-consistent with spin–orbit coupling, with no atom moved.", "The crystal has an inversion, which with time reversal keeps every level twofold, so no band's spins are split.", "Coordinates of k are in the reciprocal axes of the conventional cell.", "The remaining notes are on the crystal's structure and ground state.", "In a crystal of molecules, the gap in r²SCAN+rVV10 was typically 35 to 45% narrower than by G₀W₀ in our tests."], "structure": {"cell": {"a": 3.816, "b": 12.139, "c": 13.722, "beta": 88.42}, "sites": [["C", "4e", -0.0138, 0.1529, 0.4108], ["C", "4e", 0.0207, 0.5095, 0.2113], ["C", "4e", 0.071, 0.0457, 0.38], ["C", "4e", 0.1895, 0.7236, 0.1499], ["C", "4e", 0.1984, 0.5801, 0.2732], ["C", "4e", 0.2832, 0.6879, 0.2429], ["C", "4e", 0.3065, 0.5436, 0.3685], ["C", "4e", 0.4661, 0.7438, 0.8093], ["H", "4e", 0.044, 0.5725, 0.7631], ["H", "4e", 0.0649, 0.1812, 0.4819], ["H", "4e", 0.2142, -0.0085, 0.4275], ["H", "4e", 0.2542, 0.6934, 0.6267], ["H", "4e", 0.4324, 0.0972, 0.0107], ["H", "4e", 0.4584, 0.1607, 0.7114], ["O", "4e", 0.2576, 0.0512, 0.9007], ["N", "4e", 0.4418, 0.225, 0.1047], ["N", "4e", 0.475, 0.6211, 0.4223]], "relaxed_in": "r²SCAN+rVV10", "starting_structure": "a measured one from the Crystallography Open Database"}, "values": {"r²SCAN_gap_without_the_coupling_eV": 3.22, "r²SCAN_gap_with_the_coupling_eV": 3.22, "valence_top_at": "near k = (0.46, 0, −0.42)", "conduction_bottom_at": "near k = (0, 0, 0.33)", "valence_spin_splitting_meV": 0, "valence_spin_splitting_coefficient_α_eV_Å": 0, "conduction_spin_splitting_meV": 0, "conduction_spin_splitting_coefficient_α_eV_Å": 0}, "ground_state": {"method": "r²SCAN+rVV10", "program": "dft", "energy_above_hull_meV_per_atom": 232, "magnetic_order": "none"}, "notes_on_the_results": {"notes": ["Without the coupling, neither edge is a threefold level that lies clear of the other bands, so no split-off energy is given.", "The remaining notes are on the crystal's structure and ground state.", "Its volume ends 7% smaller than in the measured structure from which it began. The calculation leaves out thermal and zero-point expansion."]}, "run_times": {"this_property": ["r²SCAN single point, 2 runs (68 atoms): 13 s (20 k-points) and 29 s (56 k-points) on 16 vCPUs (Intel Xeon).", "r²SCAN single point with band energies, 3 runs (68 atoms, 20 k-points): from 15 s (bands at 58 k-points) to 50 s (bands at 69 k-points) on 16 vCPUs, summing to 85 s.", "r²SCAN+SOC single point with band energies (68 atoms, 20 k-points, with a search for the band edges over many further k-points): 27 s on 16 vCPUs (AMD EPYC).", "Together these used 41 vCPU-minutes."]}}